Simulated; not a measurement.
{"formula": "Ba2ZnGe2", "space_group": "C2/m", "property": "relaxed structure and formation energy", "method": {"name": "r²SCAN", "program": "dft", "known_error": "On alloys and other crystals with few anions or none in our tests, it missed measured formation enthalpies by 0.05 eV per atom and volumes by 1.5% on average. Its competing phases and elements may have used any of our builds. Put on one zero, their energies agreed within 0.13 meV per atom in nine of ten, but about one magnetic run in fifty ended in another state."}, "notes": ["The hull is built from a list of measured and predicted phases of these elements, in the same method. Most of those were relaxed by a learned potential and then loosely by DFT, which in a few left the potential's cell as it was.", "The states at the Fermi level are averaged over about 0.1 eV.", "A label such as Ba1 counts that element's sites, in the structure's order.", "The formation energy is relative to bcc Ba, hcp Zn and diamond Ge.", "Our list of phases has no other structure of this formula, so none was compared."], "values": {"formation_energy_eV_per_atom": -0.572, "energy_above_hull_meV_per_atom": 73, "cohesive_energy_eV_per_atom": 3.23, "band_gap_eV": 0.0, "states_at_fermi_level_per_eV_per_atom": 0.04, "unenhanced_sommerfeld_coefficient_mJ_per_K2_per_mol_of_atoms": 0.09, "density_g_per_cm3": 5.68, "volume_Å3_per_atom": 28.39, "magnetic_order": "none", "dimensions_of_bonding": 3, "is_polar": false, "nearest_neighbours_Å": {"Zn–Ge": 2.65, "Ge–Ge": 2.67, "Ba–Ge": 3.31}, "neighbours": {"Ba1": "7 Ge at 3.31 to 3.70 Å, 4 Zn (2 at 3.32, 1 at 3.38 and 1 at 3.50 Å) and 4 Ba (1 at 4.01, 2 at 4.06 and 1 at 4.10 Å)", "Ba2": "6 Ge at 3.36 to 3.45 Å, 2 Zn at 3.69 Å and 6 Ba at 3.73 to 4.26 Å", "Zn": "4 Ge (1 at 2.65, 1 at 2.82 and 2 at 2.90 Å) and 6 Ba at 3.32 to 3.69 Å", "Ge1": "1 Ge at 2.70 Å, 3 Zn (1 at 2.82 and 2 at 2.90 Å) and 6 Ba at 3.31 to 3.70 Å", "Ge2": "1 Zn at 2.65 Å, 1 Ge at 2.67 Å (Zn–Ge–Ge 123°) and 7 Ba at 3.36 to 3.51 Å"}, "shortest_distances_of_other_pairs_Å": {"Zn–Zn": 3.99}, "lowest_mixture_of_other_formulas": [{"formula": "BaZnGe", "space_group": "P6_3/mmc", "share_of_atoms": 0.6, "formation_energy_eV_per_atom": -0.596, "structure_is_from": "the Materials Project"}, {"formula": "BaGe", "space_group": "Cmcm", "share_of_atoms": 0.4, "formation_energy_eV_per_atom": -0.719, "structure_is_from": "the Materials Project"}], "energy_above_that_mixture_meV_per_atom": 73}, "structure": {"cell": {"a": 11.32, "b": 5.011, "c": 11.662, "beta": 120.87}, "sites": [["Ba", "4i", 0.0124, 0, 0.3306], ["Ba", "4i", 0.1911, 0, 0.1098], ["Zn", "4i", 0.2839, 0, 0.6469], ["Ge", "4i", 0.3637, 0, 0.454], ["Ge", "4i", 0.4938, 0, 0.1114]], "relaxed_in": "r²SCAN", "before_relaxation": {"source": "a guess, made by putting other elements into a known structure and scaling its cell", "space_group": "C2/m", "cell": {"a": 11.495, "b": 4.931, "c": 11.67, "beta": 118.78}, "sites": [["Ba", "4i", 0.0213, 0, 0.334], ["Ba", "4i", 0.1849, 0, 0.1088], ["Zn", "4i", 0.271, 0, 0.6652], ["Ge", "4i", 0.3567, 0, 0.4527], ["Ge", "4i", 0.4766, 0, 0.1121]]}}, "notes_on_the_results": {"notes": ["DFT reaches this structure both by itself and after a learned potential has taken the relaxation's first steps. No distortion of lower symmetry was looked for, except any that an order of spins or orbitals brings, so the crystal may be unstable against one.", "No moments survive from a start with parallel spins.", "It has no gap, as the valence and conduction bands overlap, by at least 0.34 eV."]}, "run_times": {"relaxation_and_ground_state": ["The learned potential PET-MAD, first guess at the structure, which DFT may not use (10 atoms): 12 s on 4 vCPUs (AMD EPYC).", "r²SCAN single point, 3 runs (10 atoms): from 16 s (128 k-points, light settings) to 18 s (40 k-points, spin-polarised) on 4 vCPUs (AMD EPYC), summing to 52 s.", "r²SCAN single point, 2 runs (10 atoms): 12 s (128 k-points, spin-polarised, light settings) and 13 s (300 k-points) on 16 vCPUs (AMD EPYC).", "r²SCAN relaxation, 2 runs (10 atoms): 13 s (64 k-points, 2 steps) and 18 s (128 k-points, 6 steps) on 16 vCPUs.", "r²SCAN relaxation (10 atoms, 40 k-points, 7 steps): 28 s on 4 vCPUs (AMD EPYC).", "r²SCAN single point with band energies, 3 runs (10 atoms, 192 k-points): from 9 s (bands at 30 k-points) to 19 s (bands at 272 k-points) on 16 vCPUs (AMD EPYC), summing to 39 s.", "Together these used 31 vCPU-minutes."]}}